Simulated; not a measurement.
{"formula": "K3NpMo2O10", "space_group": "P-1", "property": "a calculation that gave no result", "of": {"calculation": "harmonic phonons", "settings": {"functional": "r2SCAN", "listed": true}}, "method": {"name": "harmonic phonons, for the crystal as relaxed in r²SCAN", "program": "dft"}, "notes": ["The remaining notes are on the crystal's structure and ground state.", "A partly filled 5f shell has several states in r²SCAN, and a calculation can end in one that is up to 0.1 eV per atom above the lowest, with another gap and another ranking of the magnetic orders.", "The ground state's moments on neptunium are the spins alone, without the orbital moments that spin–orbit coupling brings. The real moments on neptunium, and their order, may be quite different, or they may vanish.", "r²SCAN puts the filled 5f levels of neptunium too high and the empty ones too low, so the real gap may be much wider than r²SCAN's, as it was by 1.5 to 2 eV in our tests of three dioxides.", "With spin–orbit coupling a gap in r²SCAN is usually too narrow, so it needn't be nearer the real one than the gap without.", "r²SCAN can choose the wrong magnetic order, or give one to a crystal that really has none."], "caution": "The crystal's structure or ground state is in some doubt; see the notes after the results.", "structure": {"cell": {"a": 7.391, "b": 7.904, "c": 10.304, "alpha": 91.33, "beta": 94.51, "gamma": 109.4}, "sites": [["K", "2i", 0.212, 0.3409, 0.2311], ["K", "2i", 0.268, 0.6218, 0.5954], ["K", "2i", 0.2809, 0.1178, 0.9299], ["Np", "2i", 0.1421, 0.797, 0.2614], ["Mo", "2i", 0.2505, 0.6108, 0.938], ["Mo", "2i", 0.3026, 0.1284, 0.5738], ["O", "2i", 0.0864, 0.383, 0.9229], ["O", "2i", 0.0984, 0.5865, 0.3465], ["O", "2i", 0.1725, 0.1927, 0.6936], ["O", "2i", 0.165, 0.7572, 0.846], ["O", "2i", 0.167, 0.9219, 0.4888], ["O", "2i", 0.1727, 1.0008, 0.171], ["O", "2i", 0.3186, 0.6932, 0.104], ["O", "2i", 0.3664, 0.2993, 0.4643], ["O", "2i", 0.4615, 0.6143, 0.8717], ["O", "2i", 0.4855, 0.8951, 0.3479]], "relaxed_in": "r²SCAN", "starting_structure": "a calculated one from the Materials Project"}, "ground_state": {"method": "r²SCAN", "program": "dft", "energy_above_hull_meV_per_atom": 0, "magnetic_order": "antiferromagnetic", "kind_of_order_is_decided_in_this_method": false}, "notes_on_the_results": {"notes": ["It was stopped before it finished.", "The remaining notes are on the crystal's structure and ground state.", "The magnetic order is undecided, since the lowest states are too close to rank with confidence."]}, "run_times": {"this_calculation": ["r²SCAN single point, 155 runs (spin-polarised): from 9.3 min (32 atoms, 64 k-points) to 93 min (64 atoms, 32 k-points) on 16 vCPUs (Intel Xeon), summing to 77 h.", "r²SCAN single point, 207 runs (64 atoms, 32 k-points, spin-polarised): 8.7 to 58 min each on 32 vCPUs, summing to 91 h.", "PBEsol+U single point (32 atoms, 18 k-points, spin-polarised): 64 s on 16 vCPUs (Intel Xeon).", "r²SCAN single point, with its SCF unconverged, 2 runs (64 atoms, 32 k-points, spin-polarised): 48 to 58 min each on 16 vCPUs (Intel Xeon).", "Together these used 4187 vCPU-hours."]}}